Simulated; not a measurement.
{"formula": "ScMoB4", "space_group": "P6/mmm", "property": "Bader charges", "method": {"name": "r²SCAN, with Bader's analysis of the density", "program": "our DFT code", "known_error": "In our tests on over 100 crystals, our DFT code's and VASP's mean charges of an element differed by 0.01 e in the median, and by about 0.3 e at most, in perchlorates, where our DFT code's match a calculation with all the electrons."}, "notes": ["A Bader charge is not an oxidation state: in a salt it's usually smaller, and in an alloy it also counts how the atoms share the space.", "Our own script averages the atoms' charges, and gives any maximum of the density on a bond between two like atoms of a non-metal or metalloid to those atoms.", "Electrons between the atoms, as in an electride, count as an atom's unless the density has a maximum there."], "caution": "The crystal's structure or ground state is in some doubt; see the notes after the results.", "structure": {"cell": {"a": 3.068, "c": 6.773}, "sites": [["Sc", "1a", 0, 0, 0], ["Mo", "1b", 0, 0, 0.5], ["B", "4h", "1/3", "2/3", 0.2588]], "relaxed_in": "r²SCAN", "starting_structure": "a calculated one from the Open Quantum Materials Database"}, "values": {"mean_charges_e": {"Sc": 1.52, "Mo": 1.08, "B": -0.65}, "mean_basin_volumes_Å3": {"Sc": 9.2, "Mo": 11.8, "B": 8.6}}, "ground_state": {"method": "r²SCAN", "program": "our DFT code", "energy_above_hull_meV_per_atom": 74, "magnetic_order": "none"}, "notes_on_the_results": {"notes": ["The remaining notes are on the crystal's structure and ground state.", "Another structure of this formula, one from OQMD in space group Immm, lies 40 meV per atom below the crystal."]}, "run_times": {"this_property": ["Our DFT code, r²SCAN single point with Bader charges (6 atoms, 2,048 k-points): 14 s on 4 vCPUs (Intel Xeon)."]}}